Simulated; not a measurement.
{"reaction": "[CrO₂F₃(OH)]²⁻ + 3 H⁺ + 3 e⁻ ⇌ [CrF₃(OH)₂(H₂O)]²⁻", "what": "Reduction of Cr(VI) with 3 × fluoride, at a net charge of −2, to Cr(III), with a proton for each electron", "ligand": {"name": "fluoride", "as_a_neutral_molecule": "HF", "SMILES_without_its_movable_protons,_and_with_its_donors_numbered": "[F-:1]"}, "about": "An equilibrium in water at 25 °C and infinite dilution, of the sort that decides what wet etches, cleans and polishes dissolve and keep in solution. A complex here has one central atom, and is given in its lowest form found, with whatever number of bound waters that has. Ions and ligands are crossed to fill series, so many of these species would really precipitate, polymerise or react further, or form too slowly to be seen, and none of that is considered.", "series": ["Reduction of M(VI) with 3 × fluoride, at a net charge of −2, to M(III), with a proton for each electron", "Reduction of Cr(VI) with 3 × L, at a net charge of −2, to Cr(III), with a proton for each electron", "Reduction of Cr(VI) with n × fluoride, at a net charge of −2, to Cr(III), with a proton for each electron", "Reduction of Cr(VI) with 3 × fluoride, at a net charge of q, to Cr(III), with a proton for each electron"], "method": {"solvent": "There are two models of the water, both inside a continuum. The fuller one gives each solute 12 explicit outer waters, beyond any that are bound to its centre. The other has no outer waters. The continuum has no hydrogen bonds, and hydrates small or highly charged ions too weakly, so without outer waters a reaction that neutralises charge is often too favourable by many powers of ten.", "structures": "The learned potential OrbMol-v2, with a cheap continuum and corrections from DFT, searched the number of bound waters, the donors, the protons' places, the shape and the conformation. The lowest forms were then relaxed in B3LYP-D4 by PySCF, in C-PCM water with SMD's radii, with def2-SVP on H to F, def2-TZVP on heavier atoms (less the main groups' f functions), and diffuse functions on N, chalcogens and halogens. They were ranked by their free energy in ωB97M-V, the main method, less 8 kJ/mol for each bound water, which is our estimate of its gain from outer waters. The lowest was given outer waters, as were any close second and any likely form with one or two more bound waters, which may last only among outer ones. The lowest of those was then taken, by that method and the potential's vibrations, or by DFT's own where those were in doubt. It's used in every method. The model with no outer waters uses the form from which that cluster was begun, which needn't be its own lowest. Except under its clusters, a species is described below as it is with no outer waters.", "outer_waters": "The learned potential searched about 250 arrangements of the outer waters on that form, and B3LYP-D4 relaxed the whole of the likeliest cluster in which the solute keeps its protons and ligands. Its vibrations are from one-sided differences of DFT's forces, less the potential's estimate of their anharmonic error. A solute X has the chemical potential of X(H₂O)₁₂, less that of (H₂O)₁₂ at a twelfth of the liquid's concentration. One minimum so stands for the liquid's many arrangements. Bound waters may come off as it relaxes, which leaves more than 12 outer ones, and those further ones are subtracted at water's own chemical potential. The solute's conformation isn't searched again among the waters, so it may keep an inner hydrogen bond that they would really open. A free ligand, or an ion with only water's ligands, usually has the mean of two or three independent searches. Any CCSD(T) value with outer waters is ωB97M-V's, plus what CCSD(T) changes in the reaction without them, in which each proton is for this counted as H₃O⁺ less H₂O. There is none if a species has another form among the waters.", "free_energies": "All methods share the terms for nuclear motion: a rigid rotor with B3LYP-D4's unscaled harmonic vibrations, from differences of its forces, with Grimme's free-rotor entropy for modes under about 100 cm⁻¹. Small imaginary wavenumbers, which waters' nearly free turns often give, count as real. The terms include the spin's multiplicity and the symmetry number, which for a complex and its clusters is that of its donors on the nearest ideal polyhedron, halved if it's chiral and its ligand isn't. A linear complex has the whole molecule's, if that is larger. Other forms, conformers and orbital degeneracy aren't counted. Solutes are at 1 mol/L, and water is the pure liquid.", "stand_ins": "So it searched again, with a closed-shell element standing in for the centre, for the forms and outer waters of [CrO₂F₃(OH)]²⁻, and for the forms and outer waters of [CrF₃(OH)₂(H₂O)]²⁻. DFT relaxed both results with the real element, and the second was taken if it was clearly lower or a new form.", "energies": "Final energies are single points by PySCF, in the def2-TZVPD basis with density fitting, in SMD's continuum of water at 25 °C, with SMD18's radii for Br and I and at least 2 Å for each metal. Elements past Kr have def2's scalar-relativistic core potentials, and there is no other relativity, no spin–orbit coupling and no counterpoise correction. The second continuum is C-PCM, with 1.2 times the van der Waals radii (1.32 Å for H, and at least 2.4 Å for metals) and no surface tensions. The values in a vacuum are on the same structures. There most ions with two or more negative charges don't bind their last electrons, which only the basis holds in. Open shells are unrestricted. Several fillings of the centre's open shell were tried where its levels lie close.", "water": "With outer waters, a water molecule's chemical potential is the step from (H₂O)₁₂ to (H₂O)₁₃, by the means of about 16 searches of each. Without them, it's that of one molecule in the continuum, at 55.34 mol/L.", "electrons": "The electron is at the standard hydrogen electrode, with H₂ gas at 1 bar calculated in the same method.", "properties": "Charges, spins and Wiberg's bond orders are of ωB97M-V's orbitals in SMD, in intrinsic atomic orbitals that are built on the free atoms' Hartree–Fock orbitals. The frontier levels are that calculation's too, where the lowest empty one is often a diffuse state, and the dipole is about the centre of mass.", "tests": "Of 464 species that were searched again with twice the starts, 13 came out over 14 kJ/mol lower with outer waters, which is 2.5 powers of ten in a constant, and 13 as much higher. The largest fall was 25 kJ/mol. Of 925 searches of outer waters on ions that had several, 1 ended over 25 kJ/mol above their middle one, or the lower of two. Such a stray is left out, but wouldn't be noticed in a complex with a ligand, which nearly always has only one. In 189 reactions with no outer waters, ωB97M-V/def2-QZVPPD was 2.9 kJ/mol from the main method on average (4.2% of their free energies' mean size). In 189 reactions with no outer waters, ωB97M-V by Psi4 was 0.9 kJ/mol from the main method on average (1.3% of their free energies' mean size).", "runs": "The runs below include those on rival forms, whose warnings needn't apply to the forms that are used."}, "results": [{"model": "with 12 outer waters", "equation": "[CrO₂F₃(OH)]²⁻ + 3 H⁺ + 3 e⁻ ⇌ [CrF₃(OH)₂(H₂O)]²⁻", "known_error": "Against 76 potentials that were measured, or follow from measured constants, ωB97M-V's values with 12 outer waters were 0.20 V off on average (34% of their mean size), with a mean error of +0.12. The other methods' average misses were: PBE0-D3(BJ) 0.19, r²SCAN-D4 0.31, CCSD(T) 0.08 (on 12). Between like-charged cases that differ only in the ion or the ligand, the 104 changes were off by 35% of their measured mean size, and 96% of the 83 of 0.2 V or more had the right sign. Within one oxidation state, the 46 changes were off by 14% of their measured mean size, and 100% of the 35 of 0.2 V or more had the right sign. The check of ωB97M-V, whose marks were 0.3 V, 50% and 85%, was passed. For the 2 with this case's charges, the mean error was −0.12. For the 2 with this ion, the mean error was +0.54. Too few have this ligand to give an error for those.", "scatter": "Independent searches of one solute's outer waters scatter by about 6 kJ/mol, which here is a standard deviation of about 0.03 in the value.", "standard potential against the hydrogen electrode, in V": {"ωB97M-V": 2.01, "PBE0-D3(BJ)": 1.87, "r²SCAN-D4": 1.27}, "agreement": "The 3 methods agree in sign, and span 0.74, or 37% of ωB97M-V's value. They share the structures and the model of the water, whose errors aren't in that spread."}, {"model": "with no outer waters", "equation": "[CrO₂F₃(OH)]²⁻ + 3 H⁺ + 3 e⁻ ⇌ [CrF₃(OH)₂(H₂O)]²⁻", "known_error": "Against 76 potentials that were measured, or follow from measured constants, ωB97M-V's values with no outer waters were 0.47 V off on average (83% of their mean size), with a mean error of +0.43. The other methods' average misses were: PBE0-D3(BJ) 0.36, r²SCAN-D4 0.27, LC-ωPBE-D3(BJ) 0.44, CCSD(T) 0.29 (on 12). Between like-charged cases that differ only in the ion or the ligand, the 104 changes were off by 29% of their measured mean size, and 99% of the 83 of 0.2 V or more had the right sign. Within one oxidation state, the 46 changes were off by 18% of their measured mean size, and 100% of the 35 of 0.2 V or more had the right sign. The check of ωB97M-V, whose marks were 0.3 V, 50% and 85%, was missed. For the 2 with this case's charges, the mean error was −0.19. For the 2 with this ion, the mean error was +0.24. Too few have this ligand to give an error for those.", "standard potential against the hydrogen electrode, in V": {"ωB97M-V": 1.83, "PBE0-D3(BJ)": 1.66, "r²SCAN-D4": 1.06, "LC-ωPBE-D3(BJ)": 1.74}, "agreement": "The 4 methods agree in sign, and span 0.77, or 42% of ωB97M-V's value. They share the structures and the model of the water, whose errors aren't in that spread.", "in_another_continuum": {"ωB97M-V in C-PCM": 1.75}}], "change_per_unit_of_pH_V": -0.059, "free_energy's_parts_kJ_per_mol, with H₂ as the reductant": {"ωB97M-V energy in a vacuum": -514.9, "ωB97M-V SMD solvation": -85.1, "B3LYP-D4 nuclear motion, with spin and symmetry": 71.2, "total with no outer waters": -528.8, "ωB97M-V change to the model with outer waters": -54.1, "total with 12 outer waters": -582.8}, "species": [{"species": "[CrO₂F₃(OH)]²⁻", "spin": "singlet", "coordination_number": 6, "shape": "distorted octahedral", "opposite_each_other": ["F and O", "F and O", "F and OH"], "bonds_to_the_centre": [{"donor": "F", "B3LYP-D4_lengths_Å": [1.888, 2.02, 2.058], "ωB97M-V_bond_orders": [0.45, 0.3, 0.27]}, {"donor": "O", "B3LYP-D4_lengths_Å": [1.582, 1.59], "ωB97M-V_bond_orders": [1.85, 1.81]}, {"donor": "OH", "B3LYP-D4_lengths_Å": [1.861], "ωB97M-V_bond_orders": [0.69]}], "ωB97M-V_charges_e": {"Cr": 1.54, "F, on average": -0.72, "OH": -0.46, "O, on average": -0.45}, "most_positive_proton": {"on": "O", "ωB97M-V_charge_e": 0.382, "B3LYP-D4_bond_length_Å": 0.973}, "ωB97M-V_levels_eV": {"highest filled": -10.21, "lowest empty": -1.126}, "ωB97M-V_dipole_D": 4.35, "ωB97M-V_SMD_solvation_energy_kJ_per_mol": -901.7, "B3LYP-D4_zero_point_energy_kJ_per_mol": 66.2, "symmetry_number": 1, "searched": {"relaxations by the learned potential": 352, "constitutions ranked by DFT": 6, "forms that DFT began to relax": 13}, "B3LYP-D4_harmonic_wavenumbers_cm⁻¹": "138 170 181 228 275 289 311 329 354 366 422 446 484 556 860 943 995 3718", "B3LYP-D4_atoms_Å": "Cr 0.000 0.000 0.000; F 0.644 1.874 0.394; F 2.026 -0.324 0.156; F 0.002 -0.023 1.888; O 0.540 0.331 -1.749; O -0.185 -1.578 -0.051; O -1.456 0.571 -0.238; H 1.482 0.088 -1.725", "its_clusters_with_outer_waters": [{"hydrogen_bonds_given_to_the_outer_waters": 1, "hydrogen_bonds_taken_from_them": 7, "ωB97M-V_charge_on_them_e": -0.32, "B3LYP-D4_bonds_to_the_centre_Å": {"F": [1.87, 1.992, 2.255], "O": [1.568, 1.601], "OH": [1.797]}, "ωB97M-V_chemical_potential_less_that_with_no_outer_waters_kJ_per_mol": -23.6}], "the_first_cluster's_B3LYP-D4_atoms_Å": "Cr 0.000 0.000 0.000; F 0.169 2.188 -0.521; F 1.874 0.379 0.557; F -0.313 0.761 1.679; O 0.753 -0.198 -1.619; O 0.022 -1.516 0.512; O -1.470 0.226 -0.497; H 1.616 -0.706 -1.604; O 2.892 -1.803 -1.763; H 2.466 -2.366 -2.453; H 2.805 -2.333 -0.939; O 1.422 -3.344 -3.525; H 1.186 -2.833 -4.313; H 0.609 -3.327 -2.956; O -1.761 2.715 -2.231; H -1.061 2.537 -1.546; H -2.597 2.380 -1.837; O 2.308 -3.171 0.618; H 1.429 -2.744 0.656; H 2.134 -4.125 0.598; O -0.895 0.497 -3.668; H -0.210 0.217 -3.015; H -1.266 1.315 -3.257; O -2.732 -2.318 0.963; H -1.785 -2.116 0.830; H -2.934 -1.961 1.842; O 3.277 -1.042 2.276; H 3.123 -1.929 1.904; H 2.750 -0.464 1.669; O -2.527 -1.666 -3.139; H -3.155 -1.409 -2.427; H -2.008 -0.849 -3.344; O -0.747 -3.288 -1.862; H -1.403 -2.691 -2.309; H -0.465 -2.797 -1.072; O -4.167 1.726 -1.141; H -4.950 1.964 -1.660; H -4.193 0.743 -1.076; O 2.213 2.663 -2.042; H 2.472 1.802 -2.401; H 1.436 2.454 -1.451; O -4.198 -1.052 -0.988; H -5.070 -1.474 -0.998; H -3.698 -1.487 -0.251"}, {"species": "[CrF₃(OH)₂(H₂O)]²⁻", "spin": "quartet", "spins_tried": ["quartet"], "ωB97M-V_⟨S²⟩": 3.766, "coordination_number": 6, "shape": "octahedral", "opposite_each_other": ["F and F", "F and OH", "H₂O and OH"], "bonds_to_the_centre": [{"donor": "F", "B3LYP-D4_lengths_Å": [1.93, 1.933, 1.962], "ωB97M-V_bond_orders": [0.4, 0.39, 0.35]}, {"donor": "OH", "B3LYP-D4_lengths_Å": [1.941, 1.966], "ωB97M-V_bond_orders": [0.53, 0.47]}, {"donor": "H₂O", "B3LYP-D4_lengths_Å": [2.179], "ωB97M-V_bond_orders": [0.2]}], "ωB97M-V_charges_e": {"Cr": 1.56, "F, on average": -0.76, "H₂O": 0.11, "OH, on average": -0.69}, "ωB97M-V_spin_on_the_centre": 2.86, "most_positive_proton": {"on": "O", "ωB97M-V_charge_e": 0.425, "B3LYP-D4_bond_length_Å": 0.971}, "ωB97M-V_levels_eV": {"highest filled": -8.685, "lowest empty": 0.86}, "ωB97M-V_dipole_D": 9.59, "ωB97M-V_SMD_solvation_energy_kJ_per_mol": -986.8, "B3LYP-D4_zero_point_energy_kJ_per_mol": 143.6, "symmetry_number": 1, "searched": {"relaxations by the learned potential": 352, "constitutions ranked by DFT": 11, "forms that DFT began to relax": 19}, "other_forms": [{"form": "[CrF₃(OH)₂]²⁻", "spin": "quartet", "shape": "square pyramidal", "donors": {"F": 3, "OH": 2}, "free_energy_above_it_with_no_outer_waters_kJ_per_mol": {"ωB97M-V": 19.0, "PBE0-D3(BJ)": 12.3, "r²SCAN-D4": 19.9, "LC-ωPBE-D3(BJ)": 13.8}}], "B3LYP-D4_harmonic_wavenumbers_cm⁻¹": "54 137 144 153 163 186 204 226 236 243 248 264 284 385 429 450 463 482 512 579 697 730 1563 3744 3798 3804 3823", "B3LYP-D4_atoms_Å": "Cr 0.000 0.000 0.000; F 0.154 1.894 0.489; F -1.876 0.241 -0.397; F 1.892 -0.240 0.299; O 0.485 0.776 -1.978; O -0.071 -1.791 -0.807; O -0.397 -0.579 1.810; H -0.996 -2.022 -0.975; H -1.358 -0.615 1.916; H 0.327 1.735 -1.968; H -0.081 0.429 -2.686", "its_clusters_with_outer_waters": [{"hydrogen_bonds_given_to_the_outer_waters": 4, "hydrogen_bonds_taken_from_them": 10, "ωB97M-V_charge_on_them_e": -0.61, "B3LYP-D4_bonds_to_the_centre_Å": {"F": [1.945, 1.946, 1.965], "OH": [1.949, 1.956], "H₂O": [2.099]}, "ωB97M-V_chemical_potential_less_that_with_no_outer_waters_kJ_per_mol": -77.7}], "the_first_cluster's_B3LYP-D4_atoms_Å": "Cr 0.000 0.000 0.000; F 0.380 1.501 1.210; F -1.818 0.658 -0.210; F 1.860 -0.564 0.094; O 0.618 1.262 -1.559; O -0.338 -1.433 -1.289; O -0.531 -1.119 1.505; H -1.290 -1.585 -1.403; H -0.748 -0.559 2.270; H 0.137 2.114 -1.721; H 0.681 0.780 -2.417; O -0.837 -4.968 0.601; H -0.219 -4.630 -0.105; H -0.963 -5.911 0.424; O 2.726 -2.985 0.870; H 2.046 -3.206 1.551; H 2.480 -2.069 0.609; O 3.318 -0.901 -2.123; H 3.897 -0.131 -2.218; H 2.808 -0.734 -1.294; O -3.441 -1.336 -1.060; H -2.964 -0.522 -0.789; H -3.236 -1.960 -0.323; O -2.584 -2.816 1.112; H -2.106 -3.643 0.896; H -1.849 -2.159 1.275; O -2.721 3.110 -0.282; H -3.602 3.081 -0.683; H -2.432 2.164 -0.215; O 0.879 -0.647 -3.525; H 0.358 -1.052 -2.774; H 1.808 -0.771 -3.230; O 0.868 -3.796 -1.130; H 0.412 -2.905 -1.200; H 1.609 -3.623 -0.508; O -0.588 3.677 -1.834; H -1.460 3.576 -1.370; H -0.783 4.021 -2.718; O 0.539 -3.364 2.527; H 0.160 -2.511 2.169; H 0.066 -4.054 2.021; O -0.920 1.155 3.482; H -0.268 1.053 4.191; H -0.391 1.388 2.682; O 1.085 3.982 0.471; H 0.856 3.071 0.765; H 0.603 4.069 -0.374"}], "run_times": ["a search by a learned potential (OrbMol-v2, with a cheap continuum), with single points and forces by B3LYP-D4 in C-PCM water in PySCF, 2 runs (11 atoms): 116 to 171 s each on 8 vCPUs (AMD EPYC).", "relaxation of the likeliest forms by B3LYP-D4 in C-PCM water, in PySCF, 4 runs (11 atoms): 167 to 506 s each on 8 vCPUs (AMD EPYC, Intel Xeon).", "a search by a learned potential (OrbMol-v2, with a cheap continuum and a closed-shell stand-in for the centre), with single points and forces by B3LYP-D4 in C-PCM water in PySCF, 2 runs (11 atoms): 147 to 150 s each on 8 vCPUs (AMD EPYC).", "a search by a learned potential (OrbMol-v2, with a cheap continuum), with single points by B3LYP-D4 in C-PCM water in PySCF (3 atoms): 18 s on 8 vCPUs (AMD EPYC).", "relaxation of the likeliest forms by B3LYP-D4 in C-PCM water, in PySCF (3 atoms): 17 s on 4 vCPUs (AMD EPYC).", "vibrations by B3LYP-D4 in C-PCM water, in PySCF, 4 runs (2 to 8 atoms): 5 to 221 s each on 4 vCPUs (AMD EPYC, Intel Xeon).", "def2-TZVPD single points in PySCF, in four functionals in SMD water, and in ωB97M-V also in C-PCM and a vacuum, 8 runs (2 to 11 atoms): 5 to 376 s each on 4 vCPUs (AMD EPYC, Intel Xeon).", "a search of outer waters by a learned potential (OrbMol-v2, with a cheap continuum), 2 runs (44 to 47 atoms): 954 to 1,068 s each on 32 vCPUs (AMD EPYC).", "relaxation with outer waters by B3LYP-D4 in C-PCM water, in PySCF, 4 runs (44 to 47 atoms): 676 to 2,050 s each on 16 vCPUs (AMD EPYC, Intel Xeon).", "a search of outer waters by a learned potential (OrbMol-v2, with a cheap continuum), with a closed-shell stand-in for the centre, 2 runs (44 to 47 atoms): 916 to 1,182 s each on 32 vCPUs (AMD EPYC).", "vibrations with outer waters by B3LYP-D4 in C-PCM water, in PySCF, 3 runs (44 to 47 atoms): 1,578 to 1,946 s each on 32 vCPUs (AMD EPYC).", "def2-TZVPD single points in PySCF, in three functionals in SMD water, 2 runs (44 to 47 atoms): 1,068 to 1,593 s each on 16 vCPUs (AMD EPYC, Intel Xeon).", "vibrations by B3LYP-D4 in C-PCM water, in PySCF (11 atoms): 104 s on 16 vCPUs (AMD EPYC).", "relaxation by B3LYP-D4 in C-PCM water, in PySCF (2 atoms): 17 s on 4 vCPUs (AMD EPYC)."]}